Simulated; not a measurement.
{"formula": "Y5ScCu4", "space_group": "P4/mmm", "property": "magnetic ground state among collinear orders", "method": {"name": "r²SCAN", "program": "dft", "known_error": "On metals with no moment on V to Ni or in an f shell in our tests, it told rightly whether a magnet has a net moment or is an antiferromagnet in 4 of 7, gave moments to 7 of 18 that have no magnetic order, and made weak magnets' moments several times too large. Its competing phases and elements may have used any of our builds. Put on one zero, their energies agreed within 0.13 meV per atom in nine of ten, but about one magnetic run in fifty ended in another state."}, "notes": ["The moments are spins alone, and a site's is that within a sphere whose radius is about 0.4 of its atom's shortest bond.", "A label such as Y3 counts that element's sites, in the structure's order.", "r²SCAN can give a metal moments that are too large, or that the real one lacks, and can choose the wrong order."], "caution": "Some of these results are doubtful; see the notes after them.", "values": {"magnetic_order": "antiferromagnetic", "kind_of_order_is_decided_in_this_method": false, "net_moment_μB_per_formula_unit": 0.0, "site_moments_μB": {"Y3": [0.13, -0.13], "Sc": [0.69, -0.69]}, "list_of_orders": [{"order": "the ground state's order (spins opposed in none of the Sc–Sc pairs at 3.47 Å, none at 4.90 Å and all at 18.77 Å)", "energy_meV_per_magnetic_atom": -8.7}, {"order": "spins opposed in none of the Sc–Sc pairs at 3.47 Å, none at 4.90 Å and half at 18.77 Å", "energy_meV_per_magnetic_atom": -2.6}, {"order": "parallel spins", "energy_meV_per_magnetic_atom": 0}, {"order": "spins opposed in half of the Sc–Sc pairs at 3.47 Å, half at 4.90 Å and all at 18.77 Å (0.6 μB on Sc)", "energy_meV_per_magnetic_atom": 48}]}, "structure": {"cell": {"a": 3.462, "c": 18.822}, "sites": [["Y", "1a", 0, 0, 0], ["Y", "2g", 0, 0, 0.1843], ["Y", "2g", 0, 0, 0.3677], ["Sc", "1d", 0.5, 0.5, 0.5], ["Cu", "2h", 0.5, 0.5, 0.0912], ["Cu", "2h", 0.5, 0.5, 0.278]], "relaxed_in": "r²SCAN", "starting_structure": "a calculated one from the Alexandria database"}, "ground_state": {"method": "r²SCAN", "program": "dft", "energy_above_hull_meV_per_atom": 43}, "notes_on_the_results": {"notes": ["By their coarse meshes of k-points, the list's energies can be several meV off.", "The magnetic order is undecided, since the lowest states are too close to rank with confidence. One of them has a net moment of 1.4 μB per formula unit, and the values are for another. Spins are parallel out to 18.64 Å, and opposed in all of the Sc–Sc pairs at 18.82 Å and in all at 19.14 Å. The spins form alternating (001) layers, 18.8 Å apart.", "This is the lowest state found from nine collinear starts. The list's distances and energies, per Sc, are from rougher runs with fewer k-points, on the structure relaxed from parallel spins. With the two compared states relaxed and with the full k-points, this state lies 2.5 meV per Sc below parallel spins. The list leaves out further states, from +63 up."]}}